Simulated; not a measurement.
{"formula": "MnFeB2", "space_group": "Pmn2_1", "property": "magnetic ground state among collinear orders", "method": {"name": "r²SCAN", "program": "dft", "known_error": "On metals of V to Ni other than oxides and halides in our tests, it told rightly whether a magnet has a net moment or is an antiferromagnet in 82 of 96, made strong magnets' net moments 14% too large on average, and gave moments to 13 of 22 that have no magnetic order. Its competing phases and elements may have used one too. Put on one zero, their energies agreed within 0.13 meV per atom in nine of ten, but about one magnetic run in fifty ended in another state."}, "notes": ["The moments are spins alone, and a site's is that within a sphere whose radius is about 0.4 of its atom's shortest bond.", "A label such as B1 counts that element's sites, in the structure's order.", "Moments that are too large can reverse the polarisation's sign, as they do in iron.", "r²SCAN puts the magnetic metals Cr, Fe and Co too low in energy beside many of their compounds, so one that has been made can seem unstable, most of all where that element is among its competing phases.", "In our tests r²SCAN made most magnetic metals' net moments too large, a few by over half. A weak moment can be several times too large, and even a large one may not be real."], "caution": "Some of these results are doubtful; see the notes after them.", "structure": {"cell": {"a": 2.935, "b": 5.494, "c": 4.088}, "sites": [["Mn", "2a", 0, 0.0756, 0], ["Fe", "2a", 0, 0.5716, 0.2569], ["B", "2a", 0, 0.2158, 0.495], ["B", "2a", 0, 0.7153, 0.7648]], "relaxed_in": "r²SCAN", "starting_structure": "a calculated one from the Open Quantum Materials Database"}, "values": {"magnetic_order": "ferromagnetic", "kind_of_order_is_decided_in_this_method": true, "net_moment_μB_per_formula_unit": 4.18, "magnetisation_T": 1.48, "site_moments_μB": {"Mn": 2.21, "Fe": 2.11, "B1": -0.09, "B2": -0.08}, "spin_polarisation_at_fermi_level_percent": -30, "list_of_orders": [{"order": "parallel spins", "energy_meV_per_magnetic_atom": 0}, {"order": "spins opposed in none of the Fe–Mn pairs at 2.63 Å, all of the Fe–Fe pairs at 2.64 Å and none of the Mn–Mn pairs at 2.65 Å", "energy_meV_per_magnetic_atom": 74}, {"order": "spins opposed in none of the Fe–Mn pairs at 2.63 Å, none of the Fe–Fe pairs at 2.64 Å and all of the Mn–Mn pairs at 2.65 Å", "energy_meV_per_magnetic_atom": 96}, {"order": "spins opposed in all of the Fe–Mn pairs at 2.63 Å, all of the Fe–Fe pairs at 2.64 Å and none of the Mn–Mn pairs at 2.65 Å (1.6 μB on Fe)", "energy_meV_per_magnetic_atom": 173}, {"order": "Fe opposed to Mn (spins opposed in all of the Fe–Mn pairs at 2.63 Å, none of the Fe–Fe pairs at 2.64 Å and none of the Mn–Mn pairs at 2.65 Å)", "energy_meV_per_magnetic_atom": 177}]}, "measured": ["Measured on MnFeB2 (alloy, Pnma): saturation moment per atom 0.6816 μB (magnetometry)."], "ground_state": {"method": "r²SCAN", "program": "dft", "energy_above_hull_meV_per_atom": 22}, "notes_on_the_results": {"notes": ["By their coarse meshes of k-points, the list's energies can be several meV off.", "The polarisation is averaged over about 0.1 eV, and is negative since it favours the minority spin.", "The crystal lies 22 meV per atom above another structure of this formula, one from our own calculations in space group Amm2.", "This is the lowest state found from 22 collinear starts. The list's distances and energies, per Mn or Fe atom, are from rougher runs with fewer k-points, on the structure relaxed from parallel spins. With the two compared states relaxed and with the full k-points, the best other state lies 65 meV per Mn or Fe atom higher. The list leaves out further states, from +158 up."]}}